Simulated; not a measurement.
{"formula": "CrAs2", "space_group": "C2/m", "property": "Bader charges", "method": {"name": "r²SCAN, with Bader's analysis of the density", "program": "our DFT code", "known_error": "In our tests on over 100 crystals, our DFT code's and VASP's mean charges of an element differed by 0.01 e in the median, and by about 0.3 e at most, in perchlorates, where our DFT code's match a calculation with all the electrons."}, "notes": ["Sites are numbered by element in the order of the structure's list, and are given only where an element's atoms differ by 0.05 e or more.", "A Bader charge is not an oxidation state: in a salt it's usually smaller, and in an alloy it also counts how the atoms share the space.", "Our own script averages the atoms' charges, and gives any maximum of the density on a bond between two like atoms of a non-metal or metalloid to those atoms.", "Electrons between the atoms, as in an electride, count as an atom's unless the density has a maximum there.", "The remaining notes are on the crystal's structure and ground state.", "A real form can lie above another if it is made at high pressure or temperature. DFT can also misrank two forms, as r²SCAN puts rutile above anatase, and hcp Co above bcc.", "r²SCAN puts the magnetic metals Cr, Fe and Co too low in energy beside many of their compounds, so one that has been made can seem unstable, most of all where that element is among its competing phases.", "r²SCAN can give a metal moments that are too large, or that the real one lacks, and can choose the wrong order."], "caution": "The crystal's structure or ground state is in some doubt; see the notes after the results.", "values": {"mean_charges_e": {"Cr": 0.91, "As": -0.45}, "charges_of_unlike_sites_e": {"As1": -0.36, "As2": -0.55}, "mean_basin_volumes_Å3": {"Cr": 10.5, "As": 19.5}}, "structure": {"cell": {"a": 8.974, "b": 3.434, "c": 7.483, "beta": 120.58}, "sites": [["Cr", "4i", 0.1598, 0, 0.2034], ["As", "4i", 0.1483, 0, 0.5363], ["As", "4i", 0.4045, 0, 0.0948]], "relaxed_in": "r²SCAN", "starting_structure": "a calculated one from the Materials Project"}, "ground_state": {"method": "r²SCAN", "program": "our DFT code", "energy_above_hull_meV_per_atom": 184, "magnetic_order": "antiferromagnetic"}, "notes_on_the_results": {"notes": ["The remaining notes are on the crystal's structure and ground state.", "The crystal lies 184 meV per atom above another structure of this formula, one built by analogy with a form of CrSb₂, in space group Pnnm."]}, "run_times": {"this_property": ["Our DFT code, r²SCAN single point with Bader charges (12 atoms, 576 k-points, spin-polarised): 66 s on 16 vCPUs (AMD EPYC)."]}}